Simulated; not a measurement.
{"material": "Cu₉In₄ with Fe on 18 of 36 Cu sites and Al on 2 of 16 In sites", "family": "alloyed compounds of solder joints and wire bonds", "design": {"compound": "Cu9In4", "pad_additive": "Fe", "pad_percent": 50, "solder_additive": "Al", "solder_percent": 10}, "method": "r²SCAN with PAW at 550 eV and 0.25 eV of Methfessel–Paxton smearing, on a k-mesh that stands for a block about 54 Å wide (80 Å for cells of up to eight atoms). The cell and atoms are relaxed within their starting symmetry, from a measured structure or a listed one that a learned potential may have relaxed. Additives sit where the learned potential PET-MAD, by relaxing candidates, finds them lowest. The elements and rivals were relaxed beforehand in the same way. Where a crystal has no moments and its bands overlap by under 0.4 eV, its gap is given too, in r²SCAN and HSE06, without spin–orbit coupling.", "check_against_measurements": {"summary": "For plain compounds the change of volume passed its check against diffraction, where differences between two missed by 1.6 percentage points (root mean square, 106 crystals), or 2.1 for those of Fe and Co (19). So did an additive's effect on it in alloys without Fe or Co, missing by 0.8 in 10 series. The heat was compared with calorimetry on 52 crystals, and on 11 additions, whose effects it missed by 3.7 kJ for each mole of atoms, against a bar of 2.5, and the energy above rivals is unchecked.", "properties": {"change of volume": {"bar": "missed, with an error in an additive's effect of 1.01 percentage points in alloys with Fe or Co, the only ones that missed, against a bar of 1 and 1.7 for predicting no change", "least_change_taken_as_resolved": "2.2 percentage points"}, "heat of reaction": {"bar": "missed, with an error in a change of 11 kJ for each mole of atoms, against a bar of 8 and 27 for predicting no change", "least_change_taken_as_resolved": "11.1 kJ/mol of atoms"}}}, "no_result": "The crystal did not come to rest.", "run_times": ["search of arrangements with the learned potential PET-MAD (52 atoms): 1,556 s on 16 vCPUs (AMD EPYC).", "r²SCAN relaxation of the cell, 8 runs (52 atoms): 4,914 to 8,575 s each on 60 vCPUs (AMD EPYC, Intel Xeon)."]}